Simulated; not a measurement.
{"formula": "YCo2Ge4", "space_group": "Pnma", "property": "relaxed structure and formation energy", "method": {"name": "r²SCAN", "program": "dft", "known_error": "On alloys and other crystals with few anions or none in our tests, it missed measured formation enthalpies by 0.05 eV per atom and volumes by 1.5% on average. Its competing phases and elements may have used any of our builds. Put on one zero, their energies agreed within 0.13 meV per atom in nine of ten, but about one magnetic run in fifty ended in another state."}, "notes": ["A learned potential took the relaxation's first steps, and DFT finished it. No distortion of lower symmetry was looked for, except any that an order of spins or orbitals brings, so the crystal may be unstable against one.", "The hull is built from a list of measured and predicted phases of these elements, in the same method. Most of those were relaxed by a learned potential and then loosely by DFT, which in a few left the potential's cell as it was.", "In our tests the cohesive energies of 22 transition metals missed by 0.4 eV per atom on average, and a compound carries its elements' errors in proportion.", "The states at the Fermi level are averaged over about 0.1 eV.", "A label such as Co1 counts that element's sites, in the structure's order.", "The formation energy is relative to hcp Y (ferromagnetic in r²SCAN, unlike the real metal; the moments lower that metal by about 40 meV per Y atom), ferromagnetic fcc Co (lower in r²SCAN than its usual form) and diamond Ge.", "Our list of phases has no other structure of this formula, so none was compared.", "r²SCAN puts the magnetic metals Cr, Fe and Co too low in energy beside many of their compounds, so one that has been made can seem unstable, most of all where that element is among its competing phases. In our tests, the formation energies of CoSb, Co₂P, Zr₂Co, HfCo₂, FeGe, FeSi and Cr₃Si lay about 0.1 to 0.2 eV per atom above measured ones, but those of Pt's alloys with Cr or Fe (CrPt₃, FePt, FePt₃ and Fe₃Pt) lay about as far below."], "structure": {"cell": {"a": 16.844, "b": 3.99, "c": 6.463}, "sites": [["Y", "4c", 0.1409, 0.25, 0.0127], ["Co", "4c", 0.21, 0.25, 0.4924], ["Co", "4c", 0.4663, 0.25, 0.2465], ["Ge", "4c", 0.0661, 0.25, 0.5218], ["Ge", "4c", 0.2987, 0.25, 0.788], ["Ge", "4c", 0.3213, 0.25, 0.1962], ["Ge", "4c", 0.472, 0.25, 0.6338]], "relaxed_in": "r²SCAN", "before_relaxation": {"source": "a calculated one from the Alexandria database", "space_group": "Pnma", "cell": {"a": 16.958, "b": 4.044, "c": 6.488}, "sites": [["Y", "4c", 0.141, 0.25, 0.0127], ["Co", "4c", 0.2108, 0.25, 0.4927], ["Co", "4c", 0.4659, 0.25, 0.248], ["Ge", "4c", 0.0669, 0.25, 0.5203], ["Ge", "4c", 0.3008, 0.25, 0.79], ["Ge", "4c", 0.3201, 0.25, 0.2], ["Ge", "4c", 0.4717, 0.25, 0.6366]]}}, "values": {"formation_energy_eV_per_atom": -0.33, "energy_above_hull_meV_per_atom": 67, "cohesive_energy_eV_per_atom": 4.49, "band_gap_eV": 0.0, "states_at_fermi_level_per_eV_per_atom": 0.29, "unenhanced_sommerfeld_coefficient_mJ_per_K2_per_mol_of_atoms": 0.69, "density_g_per_cm3": 7.6, "volume_Å3_per_atom": 15.51, "magnetic_order": "none", "dimensions_of_bonding": 3, "is_polar": false, "nearest_neighbours_Å": {"Co–Ge": 2.38, "Y–Ge": 2.86}, "neighbours": {"Y": "11 Ge at 2.86 to 3.52 Å and 6 Co at 3.19 to 3.33 Å", "Co1 and Co2": "7 Ge at 2.38 to 2.68 Å and 2 Y at 3.19 to 3.21 Å", "Ge1": "4 Co (1 at 2.42, 1 at 2.43 and 2 at 2.53 Å), 5 Ge (1 at 2.73, 2 at 2.97 and 2 at 3.00 Å) and 2 Y at 3.41 and 3.52 Å [4 more Ge at 3.27 to 3.38 Å]", "Ge2 and Ge4": "3 Co at 2.38 to 2.51 Å, 3 Ge at 2.67 to 2.90 Å and 3 Y at 2.86 to 3.03 Å", "Ge3": "4 Co (2 at 2.45, 1 at 2.46 and 1 at 2.68 Å), 5 Ge (1 at 2.67, 2 at 2.90 and 2 at 2.97 Å) and 3 Y (2 at 2.93 and 1 at 3.26 Å)"}, "shortest_distances_of_other_pairs_Å": {"Co–Co": 3.93, "Y–Y": 3.99}, "lowest_mixture_of_other_formulas": [{"formula": "YCo2Ge2", "space_group": "I4/mmm", "share_of_atoms": 0.714, "formation_energy_eV_per_atom": -0.557, "structure_is_from": "the Materials Project"}, {"formula": "Ge", "share_of_atoms": 0.286}], "energy_above_that_mixture_meV_per_atom": 67}, "notes_on_the_results": {"notes": ["No lower state came from starting with parallel spins."]}, "run_times": {"relaxation_and_ground_state": ["The learned potential PET-OMat, first guess at the structure, which DFT may not use (28 atoms): 7 s on 4 vCPUs (Intel Xeon).", "r²SCAN single point (28 atoms, 24 k-points, spin-polarised): 69 s on 4 vCPUs (Intel Xeon).", "r²SCAN single point, 4 runs (28 atoms): from 11 s (100 k-points, light settings) to 52 s (216 k-points) on 16 vCPUs (Intel Xeon), summing to 1.9 min.", "r²SCAN relaxation (28 atoms, 100 k-points, 6 steps): 40 s on 16 vCPUs (Intel Xeon).", "r²SCAN single point with band energies (28 atoms, 108 k-points, bands at 120 k-points): 73 s on 16 vCPUs (Intel Xeon).", "Together these used 66 vCPU-minutes."]}}